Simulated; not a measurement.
{"formula": "TiMo", "space_group": "Imma", "property": "plasma frequency and Fermi velocity", "method": {"name": "r²SCAN", "program": "The DFT code and BoltzTraP2 26.3.1", "known_error": "In our tests on 28 metals, its plasma frequencies missed the measured ones by 13% in the median and were mostly too high, most of all in the magnets Fe and FeSn, at 1.7 and 2.6 times the measured."}, "notes": ["BoltzTraP2 interpolated the bands from 1331 irreducible k-points. The sums over the Fermi surface are at 300 K, without spin–orbit coupling. The plasma frequency is Drude's, unscreened. All electrons are taken to have one mean free path λ, which isn't calculated. Correlations that make electrons heavier are left out."], "values": {"plasma_frequency_eV": 5.07, "rms_fermi_velocity_1e5_m_per_s": 3.78, "resistivity_times_mean_free_path_1e-16_ohm_m2": 7.72, "lowest_plasma_frequency_eV": 4.07, "highest_plasma_frequency_eV": 6.37, "resistivity_times_mean_free_path_along_best_axis_1e-16_ohm_m2": 4.99, "resistivity_times_mean_free_path_along_worst_axis_1e-16_ohm_m2": 11.6}, "structure": {"cell": {"a": 3.168, "b": 4.469, "c": 9.026}, "sites": [["Ti", "4e", 0, 0.25, 0.1152], ["Mo", "4e", 0, 0.25, 0.6366]], "relaxed_in": "r²SCAN", "starting_structure": "a calculated one from the Alexandria database"}, "ground_state": {"method": "r²SCAN", "program": "dft", "energy_above_hull_meV_per_atom": 6, "magnetic_order": "none"}, "notes_on_the_results": {"notes": ["The plasma frequency is 6.37 eV along a, 4.47 along b and 4.07 along c, with a root mean square of 5.07. On their own k-mesh, these sums have 1.10 states per eV and atom at the Fermi level.", "The resistivity times λ is 4.99 × 10⁻¹⁶ Ω m² along a, 9.84 along b and 11.6 along c, with a harmonic mean of 7.72."]}, "run_times": {"this_property": ["r²SCAN single point with band energies, 4 runs (4 atoms, 648 k-points): from 10 s (bands at 192 k-points) to 14 s (bands at 320 k-points) on 4 vCPUs (AMD EPYC), summing to 51 s.", "r²SCAN single point with band energies (4 atoms, 648 k-points, bands at 1,331 k-points): 10 s on 16 vCPUs (AMD EPYC).", "BoltzTraP2, band interpolation and Boltzmann transport, 3 runs (4 atoms, 6 bands): from 6 s (192 irreducible k-points) to 11 s (1,331 irreducible k-points) on 4 vCPUs (Intel Xeon), summing to 24 s.", "Together these used 7.7 vCPU-minutes."]}}